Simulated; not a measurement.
{"formula": "LaBi3S6", "space_group": "P2_1/m", "property": "orbital make-up of the electronic states", "method": {"name": "r²SCAN+rVV10, with Löwdin's projections of the states", "program": "our DFT code", "known_error": "In our tests on 61 crystals, our DFT code and VASP agreed within 0.05 eV on a centre and 1 point on a share nine times in ten, but another choice of orbitals often changes a share by 10 to 60% of itself, and typically moves a centre by 0.1 eV, or by 0.3 for an early metal's d and 0.7 for a metal's p."}, "notes": ["Our DFT code projects the states on free atoms' orbitals, made orthogonal by Löwdin's method, and our own script averages over energy, so counts and shares are approximate.", "A shell's centre is the mean energy of the middle 80% of its filled states, over all its element's atoms, and its marks are the means around their 10% and 90% points. Its count includes its share of the bonds, so a formally empty shell has one too.", "Energies are from the valence-band top, and states are counted down to −12 eV, or −17 for La 5d, Bi 6s, Bi 6p and S 3p. A shell may have gaps between its marks, so its centre is a mean and needn't be a level. Weight in a distant band can pull a mark far out, and the centre too.", "The shares of the highest filled and the lowest empty state are means over any states that are degenerate with them. Those within 0.3 eV can differ, since a flatter band nearby can outweigh that state.", "The rest of the states lies in shells that aren't named, such as most elements' outer s, or in no orbital, as between the atoms. Most metals' empty p shells aren't projected on, so their neighbours' counts and shares take in part of that weight.", "The d shell of La is wide enough to take in part of the neighbours' states, so its weight in the filled states can be too high.", "The f shell of La is empty in the free atom, so its count is mixed in from other states, and its weight in the filled states depends much on the projection.", "These states are calculated without spin–orbit coupling, which would split Bi 6p.", "The remaining notes are on the crystal's structure and ground state.", "Without spin–orbit coupling, the gap in r²SCAN+rVV10 of a compound of Pb, Bi or Po can be far wider than the real one, as it is in PbTe and Bi₂Te₃.", "With spin–orbit coupling a gap in r²SCAN+rVV10 is usually too narrow, so it needn't be nearer the real one than the gap without."], "structure": {"cell": {"a": 11.668, "b": 4.03, "c": 11.524, "beta": 106.64}, "sites": [["La", "2e", 0.1902, 0.25, 0.0418], ["Bi", "2e", 0.3346, 0.25, 0.4365], ["Bi", "2e", 0.5932, 0.25, 0.1546], ["Bi", "2e", 0.9818, 0.25, 0.6888], ["S", "2e", 0.1168, 0.25, 0.4721], ["S", "2e", 0.2521, 0.25, 0.8032], ["S", "2e", 0.5823, 0.25, 0.4063], ["S", "2e", 0.6097, 0.25, 0.9276], ["S", "2e", 0.7804, 0.25, 0.7535], ["S", "2e", 0.9628, 0.25, 0.1131]], "relaxed_in": "r²SCAN+rVV10", "starting_structure": "a calculated one from the Open Quantum Materials Database"}, "values": {"filled_shells": {"La 5d": {"electrons_per_atom": 1.8, "centre_eV": null, "lower_mark_eV": null, "upper_mark_eV": -1.0}, "La 4f": {"electrons_per_atom": 0.2, "centre_eV": -1.56, "lower_mark_eV": -4.4, "upper_mark_eV": -0.5}, "Bi 6s": {"electrons_per_atom": 1.9, "centre_eV": -9.97, "lower_mark_eV": -13.5, "upper_mark_eV": -3.0}, "Bi 6p": {"electrons_per_atom": 2.2, "centre_eV": null, "lower_mark_eV": null, "upper_mark_eV": -1.9}, "S 3p": {"electrons_per_atom": 4.7, "centre_eV": -2.21, "lower_mark_eV": -4.7, "upper_mark_eV": -0.7}}, "shares_within_0.3_eV_of_the_valence_band_top_percent": {"S 3p": 81, "Bi 6s": 10, "Bi 6p": 4, "La 5d": 1, "La 4f": 1, "the rest": 3}, "shares_within_0.3_eV_of_the_conduction_band_bottom_percent": {"Bi 6p": 66, "S 3p": 12, "La 5d": 4, "La 4f": 1, "Bi 6s": 1, "the rest": 16}, "shares_of_the_highest_filled_state_percent": {"S 3p": 86, "Bi 6s": 7, "Bi 6p": 3, "La 4f": 1, "the rest": 2}, "shares_of_the_lowest_empty_state_percent": {"Bi 6p": 67, "S 3p": 8, "La 5d": 2, "La 4f": 1, "the rest": 21}}, "ground_state": {"method": "r²SCAN+rVV10", "program": "our DFT code", "energy_above_hull_meV_per_atom": 3, "magnetic_order": "none"}, "notes_on_the_results": {"notes": ["Part of La 5d lies far down, among the s bands, which pull its lower mark down to −12.1 eV, and can pull its centre too, which comes out at −3.59 eV, so neither is given as a value.", "Part of Bi 6p lies far down, among the s bands, which pull its lower mark down to −12.1 eV, and can pull its centre too, which comes out at −4.32 eV, so neither is given as a value."]}, "run_times": {"this_property": ["Our DFT code, r²SCAN+rVV10 single point with density of states (20 atoms, 54 k-points, 350-point k-mesh for the density of states): 62 s on 16 vCPUs (AMD EPYC)."]}}